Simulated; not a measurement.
{"formula": "Y8Sn3BiTe4", "space_group": "R-3m", "property": "optical response and colour of a metal", "method": {"name": "r²SCAN+rVV10", "program": "dft", "known_error": "In our tests on 21 metals, its reflectance near 633 nm missed the measured one by 4 percentage points in the median, but by 19 to 28 in copper, TiN and AuAl₂, and in an earlier test by 38 in VN."}, "notes": ["The spectrum is that of independent particles, without local fields or spin–orbit coupling. The free electrons' damping isn't calculated, but taken as 0.1 eV. The transitions between bands are smeared by 0.1 eV, and their lifetimes, which would smooth peaks and dips, are left out.", "A reflectance is a flat surface's at normal incidence, and the colour is that of its mirror reflection in daylight. They and ε are means over polarisations. The film is free-standing and has that mean ε, and the sunlight is AM1.5G. The sphere is far smaller than the wavelength, and a value for a range is a mean over photon energy.", "The lowest plasmon is taken as the first energy at which ε₁ rises through zero with an ε₂ under 2, or under 5 if that zero is sharp. The strongest peak of energy loss can lie far higher. Over 8 eV ε₁ often grazes zero, so the plasmon can be many eV wide, and another zero could have counted. Its energy hasn't been tested against measurement."], "values": {"unscreened_plasma_energy_of_free_electrons_eV": 2.73, "polarisation_of_plasmon_and_onset": "none, as they are those of the mean ε", "lowest_plasmon_eV": 15.0, "interband_onset_eV": null, "reflectance_percent": {"450 nm": 35, "550 nm": 38, "633 nm": 39, "650 nm": 39}, "permittivity_at_633_nm": {"ε1": 6.5, "ε2": 12}, "interband_ε2": {"0.5 eV": 1.1, "0.75 eV": 4.2, "1 eV": 8.4, "1.25 eV": 12, "1.5 eV": 13, "2 eV": 12, "3 eV": 9.1, "5 eV": 8.5}, "colour_CIELAB": {"L*": 68, "a*": 0, "b*": 4, "C*": 4}, "sunlight_absorbed_by_an_opaque_piece_percent": 61, "daylight_through_a_10_nm_film_percent": 37, "width_of_hyperbolic_range_eV": 0.0, "absorption_of_a_small_sphere_in_water_um2_per_um3": {"400 to 700 nm": 15, "700 to 1350 nm": 5.3}, "mean_interband_ε2_from_800_to_2500_nm": 8.3}, "structure": {"cell": {"a": 8.781, "c": 21.518}, "sites": [["Y", "6c", 0, 0, 0.2452], ["Y", "18h", 0.1637, 0.8363, 0.0878], ["Sn", "9d", 0.5, 0, 0.5], ["Bi", "3b", 0, 0, 0.5], ["Te", "3a", 0, 0, 0], ["Te", "9e", 0.5, 0, 0]], "relaxed_in": "r²SCAN+rVV10", "starting_structure": "a calculated one from the Alexandria database"}, "ground_state": {"method": "r²SCAN+rVV10", "program": "dft", "energy_above_hull_meV_per_atom": 2, "magnetic_order": "none"}, "notes_on_the_results": {"notes": ["The mean ε₁ first rises through zero at 0.62 eV, but with an ε₂ of 5.1 that is too damped to count as a plasmon. The lowest zero that is sharp, or has little loss, is the plasmon at 15.00 eV. By axis, the lowest plasmons are: none under 8 eV (a zero at 0.61 eV is too damped) across c and 0.66 eV along c.", "Up to 8 eV, the mean ε₂ of the transitions between bands has a local peak of 13 at 1.5 eV. It is already over 1 at 0.3 eV, the lowest energy that is looked at, so no onset is given. A clear window, in which it stays under 1 just above the plasmon, is looked for only where the plasmon lies under 5 eV.", "At 633 nm, depending on the polarisation, it reflects 38% across c and 41% along c, a contrast of 2 points by the unrounded values.", "Between 0.5 and 5 eV, a small sphere of it in water absorbs with its most prominent peak at 0.60 eV, where its cross-section for each volume is 11 μm² per μm³ and ε is −4.0 + 3.9i for the polarisation that absorbs most. By 5 eV that cross-section has risen further, to 51. The sphere's plasmon needs ε₁ near −3.5 and a small ε₂.", "From 5.12 eV to 6.33 eV, ε₁ is negative for one polarisation and positive for another. But to count as hyperbolic it has to be larger in size than ε₂ in both, and no such range is 0.05 eV wide. Within that stretch it comes nearest at 6.16 eV, where ε is −1.0 + 6.6i across c and 0.46 + 6.9i along c."]}, "run_times": {"this_property": ["r²SCAN+rVV10 single point with independent-particle optics (16 atoms, 5×5×5 k-mesh, 276 bands, k·p interpolation between the k-points): 67 s on 16 vCPUs (AMD EPYC)."]}}